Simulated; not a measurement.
{"formula": "ErAu2", "space_group": "I4/mmm", "property": "relaxed structure and formation energy", "method": {"name": "r²SCAN", "program": "our DFT code", "known_error": "On compounds of trivalent lanthanides with 4f in the core in our tests, it missed measured volumes by 1.5% and five formation enthalpies by 0.1 eV per atom on average. Its competing phases and elements may have used one too. Put on one zero, their energies agreed within 0.13 meV per atom in nine of ten, but about one magnetic run in fifty ended in another state."}, "notes": ["A learned potential took the relaxation's first steps, and DFT finished it. No distortion of lower symmetry was looked for, except any that an order of spins or orbitals brings, so the crystal may be unstable against one.", "The values with spin–orbit coupling rest on a further run, with no atom moved. All the others leave it out. The coupling's change in the states at the Fermi level is from a coarse mesh of k-points, which in our tests left it up to 0.06 per eV per atom off.", "The hull is built from a list of measured and predicted phases of these elements, in the same method. Most of those were relaxed by a learned potential and then loosely by DFT, which in a few left the potential's cell as it was.", "The states at the Fermi level are averaged over about 0.1 eV.", "Er is calculated as trivalent, with its 4f electrons held in the core, so their moment and levels are left out. Its PAW file is pslibrary's, regenerated with an added f projector that was set by agreement with VASP.", "Its values with spin–orbit coupling are our DFT code's without it, plus the changes that VASP finds in r²SCAN, since our DFT code can't add it with our PAW files that hold 4f electrons in the core."], "values": {"formation_energy_eV_per_atom": -0.96, "energy_above_hull_meV_per_atom": 0, "band_gap_eV": 0.0, "states_at_fermi_level_per_eV_per_atom": 0.32, "unenhanced_sommerfeld_coefficient_mJ_per_K2_per_mol_of_atoms": 0.76, "density_g_per_cm3": 15.36, "volume_Å3_per_atom": 20.22, "magnetic_order_without_4f_moments": "none", "formation_energy_with_spin_orbit_eV_per_atom": -0.956, "band_gap_with_spin_orbit_eV": 0.0, "states_at_fermi_level_with_spin_orbit_per_eV_per_atom": 0.33, "dimensions_of_bonding": 3, "is_polar": false, "nearest_neighbours_Å": {"Au–Au": 2.94, "Er–Au": 2.99}, "neighbours": {"Er": "10 Au (8 at 2.99 and 2 at 3.00 Å)", "Au": "5 Au (1 at 2.94 and 4 at 3.02 Å) and 5 Er (4 at 2.99 and 1 at 3.00 Å)"}, "shortest_distances_of_other_pairs_Å": {"Er–Er": 3.69}, "lowest_mixture_of_other_formulas": [{"formula": "Er7Au10", "space_group": "Cmce", "share_of_atoms": 0.515, "formation_energy_eV_per_atom": -0.972, "structure_is_by_analogy": true}, {"formula": "ErAu3", "space_group": "Pmmn", "share_of_atoms": 0.485, "formation_energy_eV_per_atom": -0.785, "structure_is_from": "the Materials Project"}], "energy_above_that_mixture_meV_per_atom": -78}, "measured": ["Measured at an unlisted temperature: a = 3.662 Å and c = 8.920 Å (Atoji, The Journal of Chemical Physics, 1972; COD 1510393). The relaxed volume is 1.5% larger. In the measured cell, the relaxed fractional coordinates put every atom within 0.03 Å of its measured place.", "Measured: volume 19.94 Å³/atom (diffraction)."], "structure": {"cell": {"a": 3.686, "c": 8.933}, "sites": [["Er", "2a", 0, 0, 0], ["Au", "4e", 0, 0, 0.3354]], "relaxed_in": "r²SCAN", "before_relaxation": {"source": "a measured one from the Crystallography Open Database", "space_group": "I4/mmm", "cell": {"a": 3.662, "c": 8.92}, "sites": [["Er", "2a", 0, 0, 0], ["Au", "4e", 0, 0, 0.333]]}}, "notes_on_the_results": {"notes": ["The formation energy is relative to hcp Er (with weak ferromagnetic 5d moments in r²SCAN; another order or stacking of that metal may lie slightly lower) and fcc Au.", "Learned potentials relaxed some other structures of this formula and put them higher, and DFT didn't calculate them. The nearest are in space groups Imma and P6/mmm, and are estimated to lie about 100 and 105 meV per atom higher.", "The relaxed crystal is itself among the listed phases, one from the Materials Project, and the Materials Project or the COD lists a sample in its space group.", "Formation energies here have false steps from one lanthanide to the next. The energy above the hull mostly cancels these steps. These calculations overstate the lanthanides' contraction. In our r²SCAN tests against measured cells, insulators' volumes were typically 2% too large with Pr or Nd and 1 to 2% too small with Dy to Tm, against 0.5% too large with Y, La or Lu.", "No lower state came from starting with parallel spins.", "In r²SCAN the crystal came out without moments, but a metal with much Er can have a lower state with weak 5d moments, as the element has. Its formation energy, and any height above the hull, would then be slightly too high."]}, "run_times": {"relaxation_and_ground_state": ["Our DFT code, r²SCAN single point, 4 runs (3 atoms): from 5 s (147 k-points, spin-polarised) to 6 s (512 k-points, spin-polarised, light settings) on 4 vCPUs (Intel Xeon), summing to 21 s.", "Our DFT code, r²SCAN relaxation (3 atoms, 600 k-points, 7 steps): 9 s on 4 vCPUs (Intel Xeon).", "Our DFT code, r²SCAN relaxation (3 atoms, 3,888 k-points, 6 steps): 13 s on 16 vCPUs (Intel Xeon).", "Our DFT code, r²SCAN single point with band energies (3 atoms, 864 k-points, bands at 336 k-points): 11 s on 4 vCPUs (Intel Xeon)."]}}